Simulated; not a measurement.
{"formula": "Zr3IrAu2Zn3", "space_group": "P-62m", "property": "electric field gradients and quadrupole couplings", "method": {"name": "r²SCAN", "program": "dft", "known_error": "These runs use's own PAW data, which differ from the ground state's."}, "notes": ["The gradients are for atoms at rest. Vzz is the tensor's principal value of largest size. A coupling is the size of eQVzz/h, for the isotope's tabulated quadrupole moment Q (Stone, IAEA, INDC(NDS)-0833, 2021).", "Spin–orbit coupling is left out, which can move the gradients at and beside Ir and Au. In our tests it moved some heavy elements' by next to nothing, and Bi's in Bi₂Se₃ by over half."], "caution": "Some of these results are doubtful; see the notes after them.", "values": {"sites": {"Zr": {"Vzz_1e21_V_per_m2": 1.43, "asymmetry": 0.4, "isotope": "91Zr", "quadrupole_coupling_size_MHz": 6.07, "highest_NQR_line_MHz": 1.77}, "Ir": {"Vzz_1e21_V_per_m2": 36.8, "asymmetry": 0.0, "isotope": "191Ir", "quadrupole_coupling_size_MHz": 726, "highest_NQR_line_MHz": 363}, "Au": {"Vzz_1e21_V_per_m2": 31.6, "asymmetry": 0.0, "Vzz_axis": "along c", "isotope": "197Au", "quadrupole_coupling_size_MHz": 418, "highest_NQR_line_MHz": 209}, "Zn": {"Vzz_1e21_V_per_m2": -1.52, "asymmetry": 0.82, "isotope": "67Zn", "quadrupole_coupling_size_MHz": 4.48, "highest_NQR_line_MHz": 1.22}}}, "structure": {"cell": {"a": 7.49, "c": 3.252}, "sites": [["Zr", "3f", 0.3684, 0, 0], ["Ir", "1a", 0, 0, 0], ["Au", "2d", "1/3", "2/3", 0.5], ["Zn", "3g", 0.717, 0, 0.5]], "relaxed_in": "r²SCAN", "starting_structure": "a calculated one from the Open Quantum Materials Database"}, "ground_state": {"method": "r²SCAN", "program": "dft", "energy_above_hull_meV_per_atom": 78, "magnetic_order": "none"}, "notes_on_the_results": {"notes": ["By Löwdin's projections in the DFT code, Au's d orbitals hold 9.53 electrons, and dxy + dx²−y² − (dxz + dyz)/2 − dz² is −0.03, with z along the axis of Vzz. These counts move charge from anions to cations, so they compare only between sites with like neighbours, and to about 0.03 electron. A positive imbalance makes Vzz more positive, but uneven p orbitals, which aren't counted, often outweigh it.", "The gradient at Au is less sure than the known error says. Those of linear gold(I) were 11 to 38% too small, and those of square-planar gold(III) up to 1.9 mm/s off, most of all where the measured one is near zero.", "The gradient at Ir is less sure than the known error says.", "At Zr, Ir and Zn, a coarser mesh of k-points may change the gradient by up to a quarter, or by 0.04 × 10²¹ V/m² where it is small.", "Where the asymmetry is near 1, Vzz's sign and axis say little."]}, "run_times": {"this_property": ["r²SCAN single point with electric field gradients (9 atoms, 3,025 k-points): 78 s on 4 vCPUs (Intel Xeon).", "r²SCAN single point with electric field gradients on a coarser k-mesh as a check (9 atoms, 1,620 k-points): 75 s on 4 vCPUs (Intel Xeon).", "r²SCAN single point (9 atoms, 735 k-points): 56 s on 4 vCPUs (Intel Xeon).", "Together these used 14 vCPU-minutes."]}}